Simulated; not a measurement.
{"formula": "Sr2Ti6O13", "space_group": "C2/m", "property": "a calculation that gave no result", "of": {"calculation": "a core-hole calculation", "settings": {"element": "Ti", "functional": "hse06"}}, "method": {"name": "a core-hole calculation in HSE06, for the crystal as relaxed in r²SCAN+U (U = 1.4 eV on Ti)", "program": "dft"}, "notes": ["The remaining notes are on the crystal's structure and ground state.", "r²SCAN+U can choose the wrong magnetic order, or give one to a crystal that really has none.", "A U can give moments to a compound with one d electron that really has none, as it does the metal SrVO₃, and VO₂, whose ions really pair."], "structure": {"cell": {"a": 14.824, "b": 3.894, "c": 9.112, "beta": 98.34}, "sites": [["Sr", "4i", 0.4514, 0, 0.2212], ["Ti", "4i", 0.1209, 0, 0.0982], ["Ti", "4i", 0.1644, 0, 0.4436], ["Ti", "4i", 0.2446, 0, 0.7746], ["O", "2a", 0, 0, 0], ["O", "4i", 0.0648, 0, 0.2995], ["O", "4i", 0.1249, 0, 0.6205], ["O", "4i", 0.1656, 0, 0.9152], ["O", "4i", 0.2362, 0, 0.2493], ["O", "4i", 0.3005, 0, 0.5692], ["O", "4i", 0.376, 0, 0.8863]], "relaxed_in": "r²SCAN+U (U = 1.4 eV on Ti)", "starting_structure": "a measured one from the Crystallography Open Database"}, "ground_state": {"method": "r²SCAN+U", "program": "dft", "energy_above_hull_meV_per_atom": 16, "magnetic_order": "antiferromagnetic"}, "notes_on_the_results": {"notes": ["The DFT code gave no binding energy, since with the hole the supercell's moments or occupations changed by more than it allows for a hole."]}, "run_times": {"this_calculation": ["HSE06 single point (42 atoms, 16 k-points, spin-polarised): 2.6 min on 16 vCPUs (AMD EPYC).", "PBEsol+U DFPT permittivity and Born charges with their ground state (42 atoms, 75 k-points, 144-point k-mesh for the field's response in a reduced basis, spin-polarised): 20 min on 32 vCPUs (Intel Xeon).", "pydefect, image-charge correction: 2 s on 4 vCPUs (AMD EPYC).", "HSE06 ΔSCF core-level binding energy from a ground state and a core-hole run, with its final state rejected (84 atoms, 8 k-points, spin-polarised): 5.5 h on 32 vCPUs (Intel Xeon).", "Together these used 187 vCPU-hours."]}}